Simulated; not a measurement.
{"formula": "Sr2Si5N8", "space_group": "Pmn2_1", "property": "infrared spectrum", "method": {"name": "r²SCAN, from the harmonic vibrations at Γ and the Born charges", "program": "dft", "known_error": "In our tests of r²SCAN on 200 measured infrared and Raman lines of 41 crystals, half of the frequencies were within 1.6% and nine in ten within 7%, soft ones worst, but no intensity was compared with a measurement."}, "notes": ["By symmetry, the optical modes are 18A2, seen in Raman spectra alone; and 26A1 + 17B1 + 26B2, seen in both Raman and infrared spectra.", "Only a few kinds of bond are examined in naming a mode's motion, so it may also stretch others.", "The lines are at their harmonic, transverse frequencies. Stability away from Γ wasn't calculated. Intensities are areas, averaged over directions and for a mole of the formula as it's written. A relative one has the largest as 100, and is null where symmetry forbids the line. Brackets give the direction of the field that is absorbed. Only the main shares of the kinetic energy are given.", "The remaining notes are on the crystal's structure and ground state.", "The gap in r²SCAN is typically 20 to 30% too narrow, by our tests."], "caution": "Some of these results are doubtful; see the notes after them.", "values": {"infrared_active_lines": 69, "strongest_line_cm-1": 800, "its_intensity_km_per_mol": 2612, "total_intensity_km_per_mol": 18056, "highest_polar_longitudinal_frequency_cm-1": 1182, "lines": [{"frequency_cm-1": 50, "symmetry": "A2", "relative_intensity": null, "raman_active": true, "kinetic_energy": "Sr 57%, N 40%"}, {"frequency_cm-1": 86, "symmetry": "B2 (∥ b)", "relative_intensity": 0, "raman_active": true, "kinetic_energy": "Sr 95%"}, {"frequency_cm-1": 92, "symmetry": "A1 (∥ c)", "relative_intensity": 0, "raman_active": true, "kinetic_energy": "Sr 82%"}, {"frequency_cm-1": 103, "symmetry": "A2", "relative_intensity": null, "raman_active": true, "kinetic_energy": "Sr 58%, N 36%"}, {"frequency_cm-1": 103, "symmetry": "B1 (∥ a)", "relative_intensity": 6, "raman_active": true, "kinetic_energy": "Sr 44%, N 38%, Si 18%"}, {"frequency_cm-1": 116, "symmetry": "B1 (∥ a)", "relative_intensity": 3, "raman_active": true, "kinetic_energy": "N 62%, Sr 28%"}, {"frequency_cm-1": 120, "symmetry": "A1 (∥ c)", "relative_intensity": 4, "raman_active": true, "kinetic_energy": "Sr 82%"}, {"frequency_cm-1": 122, "symmetry": "B2 (∥ b)", "relative_intensity": 0, "raman_active": true, "kinetic_energy": "Sr 95%"}, {"frequency_cm-1": 133, "symmetry": "A2", "relative_intensity": null, "raman_active": true, "kinetic_energy": "Sr 73%, N 22%"}, {"frequency_cm-1": 136, "symmetry": "B1 (∥ a)", "relative_intensity": 1, "raman_active": true, "kinetic_energy": "Sr 82%"}, {"frequency_cm-1": 143, "symmetry": "A1 (∥ c)", "relative_intensity": 3, "raman_active": true, "kinetic_energy": "Sr 84%"}, {"frequency_cm-1": 153, "symmetry": "A1 (∥ c)", "relative_intensity": 0, "raman_active": true, "kinetic_energy": "Sr 93%"}, {"frequency_cm-1": 155, "symmetry": "B2 (∥ b)", "relative_intensity": 2, "raman_active": true, "kinetic_energy": "Sr 80%"}, {"frequency_cm-1": 169, "symmetry": "B2 (∥ b)", "relative_intensity": 7, "raman_active": true, "kinetic_energy": "Sr 71%"}, {"frequency_cm-1": 193, "symmetry": "B1 (∥ a)", "relative_intensity": 8, "raman_active": true, "kinetic_energy": "N 78%, Si 20%"}, {"frequency_cm-1": 195, "symmetry": "A2", "relative_intensity": null, "raman_active": true, "kinetic_energy": "N 57%, Si 35%"}, {"frequency_cm-1": 210, "symmetry": "A1 (∥ c)", "relative_intensity": 1, "raman_active": true, "kinetic_energy": "Si 47%, N 47%"}, {"frequency_cm-1": 227, "symmetry": "B2 (∥ b)", "relative_intensity": 0, "raman_active": true, "kinetic_energy": "N 63%, Si 30%"}, {"frequency_cm-1": 236, "symmetry": "A2", "relative_intensity": null, "raman_active": true, "kinetic_energy": "N 51%, Si 48%"}, {"frequency_cm-1": 272, "symmetry": "A1 (∥ c)", "relative_intensity": 3, "raman_active": true, "kinetic_energy": "N 71%, Si 24%"}, {"frequency_cm-1": 273, "symmetry": "A2", "relative_intensity": null, "raman_active": true, "kinetic_energy": "Si 52%, N 47%"}, {"frequency_cm-1": 287, "symmetry": "A1 (∥ c)", "relative_intensity": 7, "raman_active": true, "kinetic_energy": "Si 55%, N 44%"}, {"frequency_cm-1": 288, "symmetry": "B1 (∥ a)", "relative_intensity": 0, "raman_active": true, "kinetic_energy": "N 60%, Si 39%"}, {"frequency_cm-1": 310, "symmetry": "B2 (∥ b)", "relative_intensity": 0, "raman_active": true, "kinetic_energy": "N 72%, Si 24%"}, {"frequency_cm-1": 323, "symmetry": "A2", "relative_intensity": null, "raman_active": true, "kinetic_energy": "N 89%"}, {"frequency_cm-1": 336, "symmetry": "A1 (∥ c)", "relative_intensity": 1, "raman_active": true, "kinetic_energy": "Si 53%, N 46%"}, {"frequency_cm-1": 338, "symmetry": "B1 (∥ a)", "relative_intensity": 0, "raman_active": true, "kinetic_energy": "Si 68%, N 32%"}, {"frequency_cm-1": 350, "symmetry": "B1 (∥ a)", "relative_intensity": 0, "raman_active": true, "kinetic_energy": "N 59%, Si 40%"}, {"frequency_cm-1": 353, "symmetry": "A2", "relative_intensity": null, "raman_active": true, "kinetic_energy": "Si 54%, N 45%"}, {"frequency_cm-1": 358, "symmetry": "A1 (∥ c)", "relative_intensity": 0, "raman_active": true, "kinetic_energy": "N 65%, Si 34%"}, {"frequency_cm-1": 364, "symmetry": "B2 (∥ b)", "relative_intensity": 1, "raman_active": true, "kinetic_energy": "N 55%, Si 44%"}, {"frequency_cm-1": 371, "symmetry": "B2 (∥ b)", "relative_intensity": 1, "raman_active": true, "kinetic_energy": "N 67%, Si 32%"}, {"frequency_cm-1": 382, "symmetry": "B1 (∥ a)", "relative_intensity": 4, "raman_active": true, "kinetic_energy": "N 60%, Si 40%"}, {"frequency_cm-1": 389, "symmetry": "B2 (∥ b)", "relative_intensity": 1, "raman_active": true, "kinetic_energy": "N 51%, Si 48%"}, {"frequency_cm-1": 389, "symmetry": "B1 (∥ a)", "relative_intensity": 0, "raman_active": true, "kinetic_energy": "N 62%, Si 37%"}, {"frequency_cm-1": 396, "symmetry": "A2", "relative_intensity": null, "raman_active": true, "kinetic_energy": "N 51%, Si 47%"}, {"frequency_cm-1": 405, "symmetry": "A1 (∥ c)", "relative_intensity": 0, "raman_active": true, "kinetic_energy": "N 54%, Si 45%"}, {"frequency_cm-1": 414, "symmetry": "A1 (∥ c)", "relative_intensity": 1, "raman_active": true, "kinetic_energy": "N 77%, Si 23%"}, {"frequency_cm-1": 424, "symmetry": "A2", "relative_intensity": null, "raman_active": true, "kinetic_energy": "N 59%, Si 41%"}, {"frequency_cm-1": 425, "symmetry": "B2 (∥ b)", "relative_intensity": 3, "raman_active": true, "kinetic_energy": "Si 52%, N 48%"}, {"frequency_cm-1": 452, "symmetry": "B2 (∥ b)", "relative_intensity": 0, "raman_active": true, "kinetic_energy": "Si 76%, N 24%"}, {"frequency_cm-1": 461, "symmetry": "A2", "relative_intensity": null, "raman_active": true, "kinetic_energy": "Si 58%, N 42%"}, {"frequency_cm-1": 471, "symmetry": "B1 (∥ a)", "relative_intensity": 24, "raman_active": true, "kinetic_energy": "N 61%, Si 38%"}, {"frequency_cm-1": 474, "symmetry": "B2 (∥ b)", "relative_intensity": 10, "raman_active": true, "kinetic_energy": "N 60%, Si 39%"}, {"frequency_cm-1": 487, "symmetry": "B2 (∥ b)", "relative_intensity": 16, "raman_active": true, "kinetic_energy": "N 64%, Si 36%"}, {"frequency_cm-1": 496, "symmetry": "A1 (∥ c)", "relative_intensity": 0, "raman_active": true, "kinetic_energy": "N 83%, Si 16%"}, {"frequency_cm-1": 510, "symmetry": "A1 (∥ c)", "relative_intensity": 33, "raman_active": true, "kinetic_energy": "N 70%, Si 30%"}, {"frequency_cm-1": 550, "symmetry": "B2 (∥ b)", "relative_intensity": 0, "raman_active": true, "kinetic_energy": "Si 56%, N 44%"}, {"frequency_cm-1": 567, "symmetry": "B2 (∥ b)", "relative_intensity": 2, "raman_active": true, "kinetic_energy": "N 54%, Si 46%"}, {"frequency_cm-1": 574, "symmetry": "A1 (∥ c)", "relative_intensity": 2, "raman_active": true, "kinetic_energy": "N 62%, Si 38%"}, {"frequency_cm-1": 591, "symmetry": "A2", "relative_intensity": null, "raman_active": true, "kinetic_energy": "Si 80%, N 19%"}, {"frequency_cm-1": 607, "symmetry": "B2 (∥ b)", "relative_intensity": 1, "raman_active": true, "kinetic_energy": "N 63%, Si 37%"}, {"frequency_cm-1": 642, "symmetry": "A1 (∥ c)", "relative_intensity": 0, "raman_active": true, "kinetic_energy": "Si 64%, N 36%"}, {"frequency_cm-1": 649, "symmetry": "B1 (∥ a)", "relative_intensity": 0, "raman_active": true, "kinetic_energy": "Si 95%"}, {"frequency_cm-1": 658, "symmetry": "A1 (∥ c)", "relative_intensity": 6, "raman_active": true, "kinetic_energy": "Si 85%"}, {"frequency_cm-1": 694, "symmetry": "A1 (∥ c)", "relative_intensity": 3, "raman_active": true, "kinetic_energy": "Si 81%, N 19%"}, {"frequency_cm-1": 703, "symmetry": "B2 (∥ b)", "relative_intensity": 3, "raman_active": true, "kinetic_energy": "Si 66%, N 34%"}, {"frequency_cm-1": 718, "symmetry": "A1 (∥ c)", "relative_intensity": 5, "raman_active": true, "kinetic_energy": "Si 72%, N 28%", "motion": "stretches Si–N"}, {"frequency_cm-1": 726, "symmetry": "A2", "relative_intensity": null, "raman_active": true, "kinetic_energy": "Si 57%, N 43%", "motion": "stretches Si–N"}, {"frequency_cm-1": 729, "symmetry": "B1 (∥ a)", "relative_intensity": 23, "raman_active": true, "kinetic_energy": "Si 58%, N 42%", "motion": "stretches Si–N"}, {"frequency_cm-1": 746, "symmetry": "B2 (∥ b)", "relative_intensity": 1, "raman_active": true, "kinetic_energy": "Si 68%, N 32%", "motion": "stretches Si–N"}, {"frequency_cm-1": 755, "symmetry": "A1 (∥ c)", "relative_intensity": 0, "raman_active": true, "kinetic_energy": "N 56%, Si 44%"}, {"frequency_cm-1": 760, "symmetry": "B2 (∥ b)", "relative_intensity": 12, "raman_active": true, "kinetic_energy": "Si 55%, N 45%", "motion": "stretches Si–N"}, {"frequency_cm-1": 766, "symmetry": "B1 (∥ a)", "relative_intensity": 1, "raman_active": true, "kinetic_energy": "N 80%, Si 20%", "motion": "stretches Si–N"}, {"frequency_cm-1": 796, "symmetry": "A2", "relative_intensity": null, "raman_active": true, "kinetic_energy": "N 74%, Si 26%", "motion": "stretches Si–N"}, {"frequency_cm-1": 799, "symmetry": "B1 (∥ a)", "relative_intensity": 72, "raman_active": true, "kinetic_energy": "N 70%, Si 30%", "motion": "stretches Si–N"}, {"frequency_cm-1": 800, "symmetry": "A1 (∥ c)", "relative_intensity": 100, "raman_active": true, "kinetic_energy": "N 75%, Si 25%", "motion": "stretches Si–N"}, {"frequency_cm-1": 802, "symmetry": "A2", "relative_intensity": null, "raman_active": true, "kinetic_energy": "N 79%, Si 21%", "motion": "stretches Si–N"}, {"frequency_cm-1": 820, "symmetry": "B1 (∥ a)", "relative_intensity": 56, "raman_active": true, "kinetic_energy": "N 80%, Si 20%", "motion": "stretches Si–N"}, {"frequency_cm-1": 825, "symmetry": "A2", "relative_intensity": null, "raman_active": true, "kinetic_energy": "N 76%, Si 24%", "motion": "stretches Si–N"}, {"frequency_cm-1": 857, "symmetry": "A1 (∥ c)", "relative_intensity": 3, "raman_active": true, "kinetic_energy": "N 82%, Si 18%", "motion": "stretches Si–N"}, {"frequency_cm-1": 885, "symmetry": "A2", "relative_intensity": null, "raman_active": true, "kinetic_energy": "N 87%", "motion": "stretches Si–N"}, {"frequency_cm-1": 888, "symmetry": "B2 (∥ b)", "relative_intensity": 0, "raman_active": true, "kinetic_energy": "N 85%", "motion": "stretches Si–N"}, {"frequency_cm-1": 889, "symmetry": "B1 (∥ a)", "relative_intensity": 0, "raman_active": true, "kinetic_energy": "N 91%", "motion": "stretches Si–N"}, {"frequency_cm-1": 900, "symmetry": "B2 (∥ b)", "relative_intensity": 95, "raman_active": true, "kinetic_energy": "N 76%, Si 24%", "motion": "stretches Si–N"}, {"frequency_cm-1": 928, "symmetry": "B2 (∥ b)", "relative_intensity": 0, "raman_active": true, "kinetic_energy": "N 81%, Si 19%", "motion": "stretches Si–N"}, {"frequency_cm-1": 932, "symmetry": "A1 (∥ c)", "relative_intensity": 4, "raman_active": true, "kinetic_energy": "N 84%, Si 16%", "motion": "stretches Si–N"}, {"frequency_cm-1": 955, "symmetry": "A1 (∥ c)", "relative_intensity": 9, "raman_active": true, "kinetic_energy": "N 85%", "motion": "stretches Si–N"}, {"frequency_cm-1": 983, "symmetry": "B2 (∥ b)", "relative_intensity": 30, "raman_active": true, "kinetic_energy": "N 78%, Si 22%", "motion": "stretches Si–N"}, {"frequency_cm-1": 1004, "symmetry": "B1 (∥ a)", "relative_intensity": 15, "raman_active": true, "kinetic_energy": "N 81%, Si 19%", "motion": "stretches Si–N"}, {"frequency_cm-1": 1005, "symmetry": "A2", "relative_intensity": null, "raman_active": true, "kinetic_energy": "N 81%, Si 19%", "motion": "stretches Si–N"}, {"frequency_cm-1": 1014, "symmetry": "A1 (∥ c)", "relative_intensity": 0, "raman_active": true, "kinetic_energy": "N 83%, Si 17%", "motion": "stretches Si–N"}, {"frequency_cm-1": 1058, "symmetry": "B2 (∥ b)", "relative_intensity": 47, "raman_active": true, "kinetic_energy": "N 80%, Si 20%", "motion": "stretches Si–N"}, {"frequency_cm-1": 1091, "symmetry": "A1 (∥ c)", "relative_intensity": 32, "raman_active": true, "kinetic_energy": "N 83%, Si 17%", "motion": "stretches Si–N"}, {"frequency_cm-1": 1120, "symmetry": "B2 (∥ b)", "relative_intensity": 8, "raman_active": true, "kinetic_energy": "N 83%, Si 17%", "motion": "stretches Si–N"}, {"frequency_cm-1": 1137, "symmetry": "B2 (∥ b)", "relative_intensity": 9, "raman_active": true, "kinetic_energy": "N 82%, Si 18%", "motion": "stretches Si–N"}, {"frequency_cm-1": 1159, "symmetry": "A1 (∥ c)", "relative_intensity": 0, "raman_active": true, "kinetic_energy": "N 81%, Si 19%", "motion": "stretches Si–N"}]}, "structure": {"cell": {"a": 5.707, "b": 6.834, "c": 9.331}, "sites": [["Sr", "2a", 0, 0.117, 0], ["Sr", "2a", 0, 0.1285, 0.3682], ["Si", "2a", 0, 0.5801, 0.9071], ["Si", "2a", 0, 0.5982, 0.4663], ["Si", "2a", 0, 0.9453, 0.6907], ["Si", "4b", 0.2482, 0.6672, 0.1854], ["N", "2a", 0, 0.414, 0.5951], ["N", "2a", 0, 0.5746, 0.0965], ["N", "2a", 0, 0.8093, 0.8462], ["N", "2a", 0, 0.8255, 0.5299], ["N", "4b", 0.2473, 0.0872, 0.6964], ["N", "4b", 0.2494, 0.5559, 0.3573]], "relaxed_in": "r²SCAN", "starting_structure": "a calculated one from the Materials Project"}, "ground_state": {"method": "r²SCAN", "program": "dft", "energy_above_hull_meV_per_atom": 0, "magnetic_order": "none"}, "notes_on_the_results": {"notes": ["The second strongest line, at 900 cm⁻¹, is 95% as strong as the strongest, so a small error could make them change places.", "The Born charges, as means over directions and each element's atoms, are 2.52 for Sr, 3.21 for Si and −2.64 for N. A line's dipole needn't follow from the mean Born charges, since their principal values run from −3.80 to −1.82 for N."]}, "run_times": {"this_property": ["r²SCAN DFPT Γ-point phonons, permittivity and Born charges with their ground state (30 atoms, 36 k-points, further k-points of its own for the field's response): 1.9 min on 16 vCPUs (AMD EPYC)."]}}